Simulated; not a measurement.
{"formula": "La2Ir3CuGa4", "space_group": "P-4m2", "property": "Bader charges", "method": {"name": "r²SCAN, with Bader's analysis of the density", "program": "our DFT code", "known_error": "In our tests on over 100 crystals, our DFT code's and VASP's mean charges of an element differed by 0.01 e in the median, and by about 0.3 e at most, in perchlorates, where our DFT code's match a calculation with all the electrons."}, "notes": ["Sites are numbered by element in the order of the structure's list, and are given only where an element's atoms differ by 0.05 e or more.", "A Bader charge is not an oxidation state: in a salt it's usually smaller, and in an alloy it also counts how the atoms share the space.", "Our own script averages the atoms' charges, and gives any maximum of the density on a bond between two like atoms of a non-metal or metalloid to those atoms.", "Electrons between the atoms, as in an electride, count as an atom's unless the density has a maximum there.", "The values leave out spin–orbit coupling."], "structure": {"cell": {"a": 4.272, "c": 10.334}, "sites": [["La", "2g", 0, 0.5, 0.2491], ["Ir", "1a", 0, 0, 0], ["Ir", "2g", 0, 0.5, 0.6331], ["Cu", "1b", 0.5, 0.5, 0], ["Ga", "1c", 0.5, 0.5, 0.5], ["Ga", "1d", 0, 0, 0.5], ["Ga", "2g", 0, 0.5, 0.8769]], "relaxed_in": "r²SCAN", "starting_structure": "a calculated one from the Alexandria database"}, "values": {"mean_charges_e": {"La": 1.64, "Ir": -1.43, "Cu": -0.19, "Ga": 0.31}, "charges_of_unlike_sites_e": {"Ir1": -1.26, "Ir2": -1.52, "Ga1": 0.43, "Ga2": 0.44, "Ga3": 0.18}, "mean_basin_volumes_Å3": {"La": 20.9, "Ir": 24.7, "Cu": 15.1, "Ga": 14.4}}, "ground_state": {"method": "r²SCAN", "program": "our DFT code", "energy_above_hull_meV_per_atom": 46, "magnetic_order": "none"}, "run_times": {"this_property": ["Our DFT code, r²SCAN single point with Bader charges (10 atoms, 486 k-points): 1.9 min on 4 vCPUs (Intel Xeon)."]}}